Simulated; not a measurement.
{"formula": "CaSc2In2", "space_group": "P4/mbm", "property": "relaxed structure and formation energy", "method": {"name": "r²SCAN", "program": "dft", "known_error": "On alloys and other crystals with few anions or none in our tests, it missed measured formation enthalpies by 0.05 eV per atom and volumes by 1.5% on average. Its competing phases and elements may have used any of our builds. Put on one zero, their energies agreed within 0.13 meV per atom in nine of ten, but about one magnetic run in fifty ended in another state."}, "notes": ["A learned potential took the relaxation's first steps, and DFT finished it. No distortion of lower symmetry was looked for, except any that an order of spins or orbitals brings, so the crystal may be unstable against one.", "The hull is built from a list of measured and predicted phases of these elements, in the same method. Most of those were relaxed by a learned potential and then loosely by DFT, which in a few left the potential's cell as it was.", "In our tests the cohesive energies of 22 transition metals missed by 0.4 eV per atom on average, and a compound carries its elements' errors in proportion.", "The states at the Fermi level are averaged over about 0.1 eV.", "The formation energy is relative to fcc Ca, hcp Sc (ferromagnetic in r²SCAN, unlike the real metal; the moments lower that metal by about 40 meV per Sc atom) and tetragonal In.", "Our list of phases has no other structure of this formula, so none was compared.", "r²SCAN can give a metal moments that are too large, or that the real one lacks, and can choose the wrong order."], "caution": "Some of these results are doubtful; see the notes after them.", "values": {"formation_energy_eV_per_atom": -0.423, "energy_above_hull_meV_per_atom": 98, "cohesive_energy_eV_per_atom": 3.41, "band_gap_eV": 0.0, "states_at_fermi_level_per_eV_per_atom": 0.54, "unenhanced_sommerfeld_coefficient_mJ_per_K2_per_mol_of_atoms": 1.28, "density_g_per_cm3": 4.74, "volume_Å3_per_atom": 25.19, "magnetic_order": "antiferromagnetic", "kind_of_order_is_decided_in_this_method": false, "net_moment_μB_per_formula_unit": 0.0, "dimensions_of_bonding": 3, "is_polar": false, "nearest_neighbours_Å": {"Sc–Sc": 2.99, "Sc–In": 3.01, "Ca–Ca": 3.23}, "neighbours": {"Ca": "2 Ca at 3.23 Å, 4 Sc at 3.52 Å and 8 In at 3.63 Å", "Sc": "3 Sc (1 at 2.99 and 2 at 3.23 Å), 6 In (2 at 3.01 and 4 at 3.12 Å) and 2 Ca at 3.52 Å", "In": "6 Sc (2 at 3.01 and 4 at 3.12 Å), 2 In at 3.23 Å and 4 Ca at 3.63 Å"}, "lowest_mixture_of_other_formulas": [{"formula": "Sc2In", "space_group": "P6_3/mmc", "share_of_atoms": 0.6, "formation_energy_eV_per_atom": -0.477, "structure_is_from": "the Materials Project"}, {"formula": "CaIn", "space_group": "I4/mmm", "share_of_atoms": 0.4, "formation_energy_eV_per_atom": -0.586, "structure_is_from": "the Materials Project"}], "energy_above_that_mixture_meV_per_atom": 98}, "structure": {"cell": {"a": 8.831, "c": 3.23}, "sites": [["Ca", "2a", 0, 0, 0], ["Sc", "4g", 0.1199, 0.6199, 0], ["In", "4h", 0.3232, 0.8232, 0.5]], "relaxed_in": "r²SCAN", "before_relaxation": {"source": "a calculated one from the Alexandria database", "space_group": "P4/mbm", "cell": {"a": 8.822, "c": 3.268}, "sites": [["Ca", "2a", 0, 0, 0], ["Sc", "4g", 0.1205, 0.6205, 0], ["In", "4h", 0.3229, 0.8229, 0.5]]}}, "notes_on_the_results": {"notes": ["The magnetic order is undecided, since the lowest states are too close to rank with confidence."]}, "run_times": {"relaxation_and_ground_state": ["The learned potential PET-MAD, first guess at the structure, which DFT may not use (10 atoms): 12 s on 4 vCPUs (AMD EPYC).", "r²SCAN single point, 9 runs (10 atoms): from 9 s to 51 s (both of those: 126 k-points, spin-polarised, light settings) on 4 vCPUs, summing to 3.4 min.", "r²SCAN single point, 11 runs (spin-polarised): from 8 s (20 atoms, 72 k-points, light settings) to 39 s (20 atoms, 176 k-points) on 16 vCPUs, summing to 3.2 min.", "r²SCAN relaxation, 2 runs (spin-polarised): 21 s (10 atoms, 144 k-points, 4 steps) and 55 s (20 atoms, 176 k-points, 3 steps) on 16 vCPUs (Intel Xeon).", "r²SCAN single point with band energies (20 atoms, 176 k-points, bands at 107 k-points, spin-polarised): 2.1 min on 16 vCPUs (Intel Xeon).", "Together these used 2.0 vCPU-hours."]}}